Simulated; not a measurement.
{"series": "Core levels after a step on bare monoclinic HfO₂(-111): first MCl₄ dissociates at its bond to Cl; and in this step the fragment gives Cl to the face", "what_changes": "the central atom M", "about": "These values are gathered from the members' own records, and the series may have further members that aren't given here. A pair of members is compared in the methods that have both. The methods disagree on it if two put it in opposite orders, each by more than any stated margin, and it's otherwise too close to tell if one is within that margin. Signs are counted likewise. A percentage is null where the mean size is within the margin. Agreement between methods doesn't show that they're right.", "quantities": [{"quantity": "Cl 2p3/2 binding energy from the clean face's vacuum level, in eV", "methods_and_checks": ["Plane-wave PAW DFT in VASP 6.6.1, as the difference of total energies with and without a core hole, corrected on a surface for the hole's periodic images. Each functional takes the same structure, which r²SCAN+rVV10 in our DFT code relaxed, mostly from a learned potential's proposal. Each element's binding energies are tied to one measured line, so the functionals' agreement on their size shows little, and it's their changes between members that test them. The runs have a frozen core, and on our test molecules r²SCAN's 2p shifts of Al, Si, P and S were on average 6 to 7% larger than all-electron PySCF's, by up to 0.6 eV, and some metals' were off by as large a share or more. A small shift whose initial- and final-state parts nearly cancel can be off by a larger one. A member with unlike atoms of an element gives the sort that its note names. Unless the quantity names an element, that atom can be of another element from one member to the next, as the one that binds comes first. Outside metals each face has its own zero, its vacuum level, so a change of binding energy between faces includes that of their potentials, and spectra wouldn't show it as it stands. Members can differ in their site and coverage, and their own records have the known errors."], "members": [{"member": "Hf", "note": "2p3/2 of Cl, bonded to 3 Hf of the surface; its sort is unchecked against measurements", "r²SCAN": 203.78, "HSE06": 203.78, "PBEsol": 203.85}, {"member": "Ti", "note": "2p3/2 of Cl in Cl3Ti, bonded to Ti, and to 2 Hf of the surface; its sort is unchecked against measurements", "r²SCAN": 203.78, "HSE06": 203.8, "PBEsol": 203.81}], "agreement": {"margin": 0.1, "all methods": {"on_each_member's_sign": {"agree": 2, "disagree": 0}, "on_each_pair's_order": {"agree": 0, "disagree": 0, "too_close_to_tell": 1}}, "HSE06 against r²SCAN": {"on_each_member's_sign": {"agree": 2, "disagree": 0}, "on_each_pair's_order": {"agree": 0, "disagree": 0, "too_close_to_tell": 1}, "mean_difference": 0.01, "mean_absolute_difference_as_percent_of_the_mean_size": 0.0, "mean_absolute_difference_in_changes_between_members_as_percent_of_their_mean_size": null}, "PBEsol against r²SCAN": {"on_each_member's_sign": {"agree": 2, "disagree": 0}, "on_each_pair's_order": {"agree": 0, "disagree": 0, "too_close_to_tell": 1}, "mean_difference": 0.05, "mean_absolute_difference_as_percent_of_the_mean_size": 0.0, "mean_absolute_difference_in_changes_between_members_as_percent_of_their_mean_size": null}}}, {"quantity": "shift from the substrate's own line, of a surface atom that the species has changed, in eV", "methods_and_checks": ["Plane-wave PAW DFT in VASP 6.6.1, as the difference of total energies with and without a core hole, corrected on a surface for the hole's periodic images. Each functional takes the same structure, which r²SCAN+rVV10 in our DFT code relaxed, mostly from a learned potential's proposal. Each element's binding energies are tied to one measured line, so the functionals' agreement on their size shows little, and it's their changes between members that test them. The runs have a frozen core, and on our test molecules r²SCAN's 2p shifts of Al, Si, P and S were on average 6 to 7% larger than all-electron PySCF's, by up to 0.6 eV, and some metals' were off by as large a share or more. A small shift whose initial- and final-state parts nearly cancel can be off by a larger one. A member with unlike atoms of an element gives the sort that its note names. Unless the quantity names an element, that atom can be of another element from one member to the next, as the one that binds comes first. Outside metals each face has its own zero, its vacuum level, so a change of binding energy between faces includes that of their potentials, and spectra wouldn't show it as it stands. Members can differ in their site and coverage, and their own records have the known errors."], "members": [{"member": "Hf", "note": "4f7/2 of surface Hf bonded to 5 O, and to Cl of the species; its sort is unchecked against measurements", "r²SCAN": 0.11, "HSE06": 0.13, "PBEsol": 0.11}, {"member": "Ti", "note": "4f7/2 of surface Hf bonded to 6 O, and to Cl of the species; its sort is unchecked against measurements", "r²SCAN": 0.28, "HSE06": 0.3, "PBEsol": 0.25}], "agreement": {"margin": 0.1, "all methods": {"on_each_member's_sign": {"agree": 2, "disagree": 0}, "on_each_pair's_order": {"agree": 1, "disagree": 0}}, "HSE06 against r²SCAN": {"on_each_member's_sign": {"agree": 2, "disagree": 0}, "on_each_pair's_order": {"agree": 1, "disagree": 0}, "mean_difference": 0.02, "mean_absolute_difference_as_percent_of_the_mean_size": 10.3, "mean_absolute_difference_in_changes_between_members_as_percent_of_their_mean_size": 0.0}, "PBEsol against r²SCAN": {"on_each_member's_sign": {"agree": 2, "disagree": 0}, "on_each_pair's_order": {"agree": 1, "disagree": 0}, "mean_difference": -0.015, "mean_absolute_difference_as_percent_of_the_mean_size": 7.7, "mean_absolute_difference_in_changes_between_members_as_percent_of_their_mean_size": 17.6}}}]}